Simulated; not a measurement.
{"formula": "BaSrB12", "space_group": "Fm-3m", "property": "orbital make-up of the electronic states", "method": {"name": "r²SCAN, with Löwdin's projections of the states", "program": "our DFT code", "known_error": "In our tests on 61 crystals, our DFT code and VASP agreed within 0.05 eV on a centre and 1 point on a share nine times in ten, but another choice of orbitals often changes a share by 10 to 60% of itself, and typically moves a centre by 0.1 eV, or by 0.3 for an early metal's d and 0.7 for a metal's p."}, "notes": ["Our DFT code projects the states on free atoms' orbitals, made orthogonal by Löwdin's method, and our own script averages over energy, so counts and shares are approximate.", "A shell's centre is the mean energy of the middle 80% of its filled states, over all its element's atoms, and its marks are the means around their 10% and 90% points. Its count includes its share of the bonds, so a formally empty shell has one too.", "Energies are from the Fermi level, and states are counted down to −17 eV. A shell may have gaps between its marks, so its centre is a mean and needn't be a level. Weight in a distant band can pull a mark far out, and the centre too.", "Densities of states are of both spins, and are converged to about 5%, except beside narrow peaks and in dips. Those at the Fermi level are averaged over about 0.1 eV, so beside a steep edge they take in its tail.", "The rest of the states lies in shells that aren't named, such as most elements' outer s, or in no orbital, as between the atoms. Most metals' empty p shells aren't projected on, so their neighbours' counts and shares take in part of that weight.", "The empty d shells of Ba and Sr are projected on for the shares, and not for the counts.", "The d shells of Ba and Sr are wide enough to take in part of the neighbours' states, so their weight at the Fermi level can be too high.", "These states are calculated without spin–orbit coupling, which would split Ba 5p."], "caution": "The crystal's structure or ground state is in some doubt; see the notes after the results.", "structure": {"cell": {"a": 8.459}, "sites": [["Ba", "4a", 0, 0, 0], ["Sr", "4b", 0.5, 0.5, 0.5], ["B", "48g", 0.1023, 0.25, 0.25]], "relaxed_in": "r²SCAN", "starting_structure": "a calculated one from the Alexandria database"}, "values": {"filled_shells": {"Ba 5p": {"electrons_per_atom": 5.9, "centre_eV": -12.29, "lower_mark_eV": -12.8, "upper_mark_eV": -8.2}, "B 2p": {"electrons_per_atom": 2.5, "centre_eV": -4.17, "lower_mark_eV": -10.7, "upper_mark_eV": -1.3}}, "states_at_the_fermi_level_per_eV_per_atom": 0.009, "mean_states_per_eV_per_atom_in_ranges_from_the_fermi_level": {"−1.5 to 0 eV": 0.2, "−0.3 to 0 eV": 0.031, "0 to 0.3 eV": 0.01, "0 to 1.5 eV": 0.036}, "shares_at_the_fermi_level_percent": {"B 2p": 79, "Ba 5d": 11, "Sr 4d": 9, "the rest": 1}, "states_at_the_fermi_level_per_eV_per_atom_of_its_element": {"Ba 5d": 0.014, "Sr 4d": 0.012, "B 2p": 0.008}}, "ground_state": {"method": "r²SCAN", "program": "our DFT code", "energy_above_hull_meV_per_atom": 4, "magnetic_order": "none"}, "notes_on_the_results": {"notes": ["Within 1.5 eV of the Fermi level the density of states, per eV and atom and averaged over about 0.1 eV, is highest (0.53) at −1.45 eV. Within 1.5 eV of the Fermi level it is lowest (0.005) at +0.05 eV.", "The remaining notes are on the crystal's structure and ground state.", "The ground state's bands, in r²SCAN, touch or overlap only slightly, and that functional can close a real gap."]}, "run_times": {"this_property": ["Our DFT code, r²SCAN single point with density of states, 2 runs (14 atoms, 6×6×6 k-mesh, 14×14×14 k-mesh for the density of states): 6 to 7 s each on 16 vCPUs (AMD EPYC).", "Of these, the runs added for the analysis of the shells (methods run: r²SCAN) used 96 vCPU-seconds.", "Of these, the runs added for the analysis of the Fermi level (methods run: r²SCAN) used 1.9 vCPU-minutes.", "A calculation may also rest on runs that weren't added for it."]}}